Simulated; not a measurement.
{"formula": "Ba4Nb2WO12", "space_group": "R3m", "property": "Seebeck coefficient against doping and temperature", "of": {"carriers": "electrons"}, "method": {"name": "Boltzmann equation at a constant relaxation time, on HSE06's bands with spin–orbit coupling, as our own script fitted them to its levels and r²SCAN's", "program": "The DFT code and BoltzTraP2 26.3.1", "known_error": "In our only tests with gaps over 1 eV in r²SCAN, on three oxides and TiCoSb, whose gaps reach 2.2 eV, it fell short of all 14 measured coefficients, typically by a third. Our checks add no k-points between the lines that a note describes, so a value can occasionally be off by several times what they show, above all where many bands cross near an edge, as in a supercell."}, "notes": ["Each mass is that of one parabolic band with as many electrons and the same conductivity or Seebeck coefficient.", "While one sign of carrier conducts, the coefficient depends on how the relaxation time changes with energy, and not on its length. The second set of values has scattering in proportion to the density of states, which in doped crystals missed measurements by more, nearly always falling short, and sometimes had the wrong sign.", "Doping only moves the Fermi level in the static crystal's bands, which is crude at 10²¹ per cm³. Phonon drag and polarons are left out, and whether the crystal can be so doped or so heated isn't calculated.", "The remaining notes are on the crystal's structure and ground state.", "In a wide-gap oxide of Ti, V, Nb, Ta, Mo or W, the gap in r²SCAN is typically 0 to 15% below the measured edge of absorption, by our tests."], "caution": "Some of these results are doubtful; see the notes after them.", "structure": {"cell": {"a": 5.785, "c": 28.143}, "sites": [["Ba", "3a", 0, 0, 0], ["Ba", "3a", 0, 0, 0.1532], ["Ba", "3a", 0, 0, 0.4232], ["Ba", "3a", 0, 0, 0.5792], ["Nb", "3a", 0, 0, 0.2898], ["Nb", "3a", 0, 0, 0.7127], ["W", "3a", 0, 0, 0.8678], ["O", "9b", 0.1631, 0.8369, 0.3277], ["O", "9b", 0.1637, 0.8363, 0.7428], ["O", "9b", 0.1645, 0.8355, 0.9141], ["O", "9b", 0.1753, 0.8247, 0.503]], "relaxed_in": "r²SCAN", "starting_structure": "a calculated one from the Materials Project"}, "values": {"net_doping_per_cm3": [1e+18, 1e+19, 1e+20, 1e+21], "seebeck_coefficient_microvolt_per_K": {"300 K": [-534, -337, -154, -77], "600 K": [-651, -453, -265, -141], "900 K": [-738, -540, -347, -185]}, "seebeck_coefficient_with_scattering_by_density_of_states_microvolt_per_K": {"300 K": [-473, -277, -104, 4], "600 K": [-568, -371, -180, -47], "900 K": [-641, -444, -251, -106]}, "seebeck_coefficient_by_axis_microvolt_per_K": {"a": {"300 K": [-537, -341, -157, -77], "600 K": [-654, -456, -268, -142], "900 K": [-740, -542, -349, -186]}, "c": {"300 K": [-478, -281, -92, -29], "600 K": [-563, -365, -173, -45], "900 K": [-627, -429, -235, -74]}}, "conductivity_over_relaxation_time_1e18_per_ohm_m_s": {"300 K": [0.021, 0.21, 1.9, 11], "600 K": [0.016, 0.16, 1.5, 11], "900 K": [0.013, 0.13, 1.3, 11]}, "conductivity_over_relaxation_time_by_axis_1e18_per_ohm_m_s": {"a": {"300 K": [0.03, 0.3, 2.8, 16], "600 K": [0.023, 0.23, 2.2, 17], "900 K": [0.019, 0.19, 1.9, 16]}, "c": {"300 K": [0.0039, 0.038, 0.25, 0.42], "600 K": [0.0017, 0.016, 0.13, 0.42], "900 K": [0.00085, 0.0084, 0.075, 0.36]}}, "fermi_level_above_the_conduction_band_bottom_eV": {"300 K": [-0.1, -0.04, 0.04, 0.19], "600 K": [-0.26, -0.14, -0.01, 0.16], "900 K": [-0.46, -0.28, -0.09, 0.12]}, "conductivity_mass_in_electron_masses": {"300 K": [1.3, 1.3, 1.5, 2.6], "600 K": [1.8, 1.8, 1.9, 2.5], "900 K": [2.2, 2.2, 2.2, 2.5]}, "seebeck_mass_in_electron_masses": {"300 K": [1.4, 1.4, 1.4, 2.7], "600 K": [1.7, 1.7, 1.8, 2.8], "900 K": [2.2, 2.2, 2.3, 2.8]}, "highest_power_factor_over_relaxation_time_1e10_W_per_m_K2_s": {"300 K": 6.5, "600 K": 23, "900 K": 38}, "doping_at_that_power_factor_per_cm3": {"300 K": 1e+21, "600 K": 1e+21, "900 K": 1e+21}, "seebeck_coefficient_at_that_power_factor_microvolt_per_K": {"300 K": -77, "600 K": -141, "900 K": -185}, "with_a_coefficient_of_at_least_100_microvolt_per_K": {"highest_power_factor_over_relaxation_time_1e10_W_per_m_K2_s": {"300 K": 4.6}, "doping_at_that_power_factor_per_cm3": {"300 K": 9e+19}, "seebeck_coefficient_at_that_power_factor_microvolt_per_K": {"300 K": -160}}, "gap_of_these_bands_eV": 4.13}, "ground_state": {"method": "r²SCAN", "program": "dft", "energy_above_hull_meV_per_atom": 0, "magnetic_order": "none"}, "notes_on_the_results": {"notes": ["The bands are r²SCAN's, corrected by a fit to HSE06's own levels at 34 k-points. Near the edges the fit misses a point that is left out of it by about 2 meV, on average.", "The bands have a gap of 4.13 eV, against a gap of 3.17 eV in r²SCAN with spin–orbit coupling.", "Within 0.3 eV of their bottom, the conduction bands have minima at Γ (one valley) and at the zone-boundary point k = (0, 0, 1.5) (one valley, 0.19 eV higher). Here k is in the reciprocal axes of the conventional cell. Valleys with a barrier of under 15 meV between them count as one. Where two bands cross, the interpolation can make the crossing look like a valley.", "The sums count the calculated bands' states within 1.2 eV of the band edges, with BoltzTraP2's limit on the Fermi function's argument (fd._FD_XMAX) set to 60. For the second set, our script finds the mean squared velocity at each energy in bins of 0.005 meV, on up to eight randomly shifted k-meshes.", "BoltzTraP2 interpolated the bands from 189 k-points that symmetry leaves distinct, and misses further points near the edges by about 1 meV. The crystal's lattice planes lie up to 9.4 Å apart, so each k-point near a band edge was put on a line of 16 across the zone, at right angles to those planes. As a check, the sums were repeated with lines of half as many, and with a Fourier series that is smoother from one line to the next, each time with other random shifts. That changes the given tables of Seebeck coefficients and conductivities by 1% or less, with a coefficient's size taken as at least 86 μV/K and at most 500.", "The values without an axis are for grains of all orientations side by side. It can conduct under 5% as well along c as it does at best, so the coefficient there is of little use.", "The highest power factor is sought among the dopings of 10¹⁷ to 10²¹ per cm³ that give the coefficient the carriers' own sign, and leave the Fermi level within 0.5 eV of the gap. At 300, 600 and 900 K it is still rising at one of those limits. At 300 K its coefficient is under 100 μV/K in size, so the carriers' own conduction of heat would leave a poor thermoelectric."]}, "run_times": {"this_property": ["r²SCAN+SOC single point with band energies, 3 runs (19 atoms, 32 k-points): from 12 s (bands at 4 k-points) to 32 s (bands at 64 k-points) on 16 vCPUs (AMD EPYC), summing to 66 s.", "Gaussian-process model of a hybrid's correction to the bands, 3 runs: 1 to 2 s each on 4 vCPUs (Intel Xeon), summing to 4 s.", "HSE06+SOC single point with band energies, 2 runs (19 atoms, 16 k-points, light settings): 3.5 min (bands at 12 k-points) and 8.0 min (bands at 18 k-points) on 16 vCPUs.", "r²SCAN+SOC single point with band energies, 2 runs (19 atoms, 32 k-points): 53 s (bands at 72 k-points) and 69 s (bands at 71 k-points) on 16 vCPUs (Intel Xeon).", "BoltzTraP2, band interpolation and Boltzmann transport, 3 runs (19 atoms, 32 bands): from 33 s (97 irreducible k-points) to 39 s (189 irreducible k-points) on 4 vCPUs (AMD EPYC), summing to 1.9 min.", "BoltzTraP2, band interpolation and search for valleys (19 atoms, 32 bands, 52 irreducible k-points): 2 s on 4 vCPUs (AMD EPYC).", "Together these used 4.0 vCPU-hours."]}}